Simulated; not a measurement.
{"formula": "SrCaZnAsP", "space_group": "Cmc2_1", "property": "relaxed structure and formation energy", "method": {"name": "r²SCAN", "program": "dft", "known_error": "On compounds other than oxides and halides in our tests, it missed measured formation enthalpies by 0.06 eV per atom and volumes by 1.6% on average. Its competing phases and elements may have used any of our builds. Put on one zero, their energies agreed within 0.13 meV per atom in nine of ten, but about one magnetic run in fifty ended in another state."}, "notes": ["A learned potential took the relaxation's first steps, and DFT finished it. No distortion of lower symmetry was looked for, except any that an order of spins or orbitals brings, so the crystal may be unstable against one.", "The hull is built from a list of measured and predicted phases of these elements, in the same method. Most of those were relaxed by a learned potential and then loosely by DFT, which in a few left the potential's cell as it was.", "Our list of phases has no other structure of this formula, so none was compared.", "The gap in r²SCAN is typically 20 to 30% too narrow, by our tests."], "structure": {"cell": {"a": 4.223, "b": 16.565, "c": 6.88}, "sites": [["Sr", "4a", 0, 0.1988, 0], ["Ca", "4a", 0, 0.0244, 0.2975], ["Zn", "4a", 0, 0.4095, 0.1443], ["As", "4a", 0, 0.1642, 0.5471], ["P", "4a", 0, 0.443, 0.5058]], "relaxed_in": "r²SCAN", "before_relaxation": {"source": "a calculated one from the Open Quantum Materials Database", "space_group": "Cmc2_1", "cell": {"a": 4.235, "b": 16.641, "c": 6.894}, "sites": [["Sr", "4a", 0, 0.1981, 0], ["Ca", "4a", 0, 0.0245, 0.3005], ["Zn", "4a", 0, 0.4095, 0.1464], ["As", "4a", 0, 0.1651, 0.546], ["P", "4a", 0, 0.443, 0.5097]]}}, "values": {"formation_energy_eV_per_atom": -1.178, "energy_above_hull_meV_per_atom": 0, "cohesive_energy_eV_per_atom": 3.5, "band_gap_eV": 1.12, "gap_is_direct": false, "least_direct_gap_eV": 1.31, "density_g_per_cm3": 4.13, "volume_Å3_per_atom": 24.06, "magnetic_order": "none", "dimensions_of_bonding": 3, "is_polar": true, "nearest_neighbours_Å": {"Zn–As": 2.53, "Zn–P": 2.55, "Ca–As": 2.88, "Sr–As": 3.12}, "neighbours": {"Sr": "4 As (2 at 3.12, 1 at 3.17 and 1 at 3.81 Å), 2 P at 3.16 Å, 1 Ca at 3.54 Å and 3 Zn (1 at 3.63 and 2 at 3.70 Å) [SrAs₄P₂ octahedron, uneven bonds, angles 83 to 104°]", "Ca": "1 As at 2.88 Å, 4 P (2 at 2.89 and 2 at 2.96 Å) and 2 Zn at 3.03 Å [1 more As at 3.57 Å]", "Zn": "2 As at 2.53 Å, 2 P at 2.55 and 2.62 Å and 2 Ca at 3.03 Å [ZnAs₂P₂ tetrahedron, angles 99 to 113°]", "As": "2 Zn at 2.53 Å (113° apart), 1 Ca at 2.88 Å and 4 Sr (2 at 3.12, 1 at 3.17 and 1 at 3.81 Å)", "P": "2 Zn at 2.55 and 2.62 Å (124° apart), 4 Ca (2 at 2.89 and 2 at 2.96 Å) and 2 Sr at 3.16 Å"}, "shortest_distances_of_other_pairs_Å": {"Ca–Ca": 3.53}, "lowest_mixture_of_other_formulas": [{"formula": "SrCaZnAs2", "space_group": "Cmc2_1", "share_of_atoms": 0.5, "formation_energy_eV_per_atom": -1.187, "structure_is_by_analogy": true}, {"formula": "SrCaZnP2", "space_group": "Cmc2_1", "share_of_atoms": 0.5, "formation_energy_eV_per_atom": -1.17, "structure_is_from": "OQMD"}], "energy_above_that_mixture_meV_per_atom": 0}, "notes_on_the_results": {"notes": ["Through its 4 As and 2 P, Sr shares a face with 1 Ca, edges with 6 Sr, 1 Ca and 3 Zn, and corners with 2 Sr (Sr–As–Sr 161°), 7 Ca and 6 Zn. Through its 1 As and 4 P, Ca shares a face with 1 Sr, edges with 1 Sr, 4 Ca and 4 Zn, and corners with 7 Sr, 4 Ca (Ca–P–Ca 141°) and 2 Zn. Through its 2 As and 2 P, Zn shares edges with 3 Sr and 4 Ca, and corners with 6 Sr, 2 Ca and 4 Zn (Zn–As/P–Zn 113 to 124°).", "The formation energy is relative to fcc Sr (ferromagnetic in r²SCAN, unlike the real metal; the moments lower that metal by about 8 meV per Sr atom), fcc Ca, hcp Zn, black As (not its usual form) and black P (measured enthalpies usually start from red P or else from white P, which lies higher).", "No moments survive from a start with parallel spins.", "The band gap is indirect, from Γ to the zone-boundary point k = (0, 1, 0). The least direct gap lies at Γ. Here k is in the reciprocal axes of the conventional cell."]}, "run_times": {"relaxation_and_ground_state": ["The learned potential PET-MAD, first guess at the structure, which DFT may not use (10 atoms): 11 s on 4 vCPUs (AMD EPYC).", "r²SCAN single point, 2 runs (10 atoms): 18 s (162 k-points) and 19 s (48 k-points, spin-polarised) on 4 vCPUs (AMD EPYC).", "r²SCAN relaxation (10 atoms, 48 k-points, 4 steps): 20 s on 4 vCPUs (AMD EPYC).", "r²SCAN single point with band energies, 2 runs (10 atoms, 48 k-points): 17 s (bands at 8 k-points) and 34 s (bands at 67 k-points) on 4 vCPUs (AMD EPYC).", "Together these used 7.9 vCPU-minutes."]}}